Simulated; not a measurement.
{"formula": "Ca2LaBiO6", "space_group": "R-3", "property": "band gap", "method": {"name": "HSE06, without phonons or spin–orbit coupling, but for the values that name the coupling", "program": "dft", "known_error": "In our tests on 150 semiconductors to which it gave 1 to 4 eV, HSE06 missed the measured gap by 0.3 eV on average, and was up to about 1 eV too narrow in ionic ones."}, "notes": ["The change that spin–orbit coupling makes to the gap is from HSE06 made self-consistent with it.", "Coordinates of k are in the reciprocal axes of the conventional cell."], "values": {"band_gap_eV": 3.91, "gap_type": "indirect", "valence_top_at": "zone-boundary point k = (0.5, 0, 0.5)", "conduction_bottom_at": "Γ", "least_direct_gap_eV": 4.16, "least_direct_gap_at": "Γ", "band_gap_with_spin_orbit_eV": 3.88, "least_direct_gap_with_spin_orbit_eV": 4.2}, "structure": {"cell": {"a": 6.012, "c": 14.76}, "sites": [["Ca", "6c", 0, 0, 0.2837], ["La", "3a", 0, 0, 0], ["Bi", "3b", 0, 0, 0.5], ["O", "18f", 0.0223, 0.2892, 0.5874]], "relaxed_in": "r²SCAN", "starting_structure": "a calculated one from the Alexandria database"}, "ground_state": {"method": "r²SCAN", "program": "dft", "energy_above_hull_meV_per_atom": 71, "band_gap_eV": 2.88, "band_gap_with_spin_orbit_eV": 2.9, "magnetic_order": "none"}, "notes_on_the_results": {"notes": ["The remaining notes are on the crystal's structure and ground state.", "The crystal lies 71 meV per atom above another structure of this formula, one from our own calculations in space group P2_1."]}, "run_times": {"this_property": ["HSE06 single point with band energies, 2 runs (10 atoms): 10 s (3×3×3 k-mesh, bands at 2 k-points) and 14 s (4×4×4 k-mesh, bands at 1 k-point) on 16 vCPUs (AMD EPYC).", "HSE06+SOC single point with band energies (10 atoms, 3×3×3 k-mesh, bands at 2 k-points): 56 s on 16 vCPUs (AMD EPYC).", "Together these used 21 vCPU-minutes."]}}